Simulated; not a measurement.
{"fragment": "AlH3(N(CH3)3)", "formula": "AlC3H12N", "covered_by": "hfac*, 3 in the cell, or 1.9 a nm²", "abbreviations": {"hfac": "hexafluoroacetylacetonate, C5HO2F6"}, "face": "Ir(111)", "about": "Part of a network of reactions for the thermal atomic layer deposition of Ir on itself. The slab was cut from the crystal at rev-vdW-DF2's lattice (a = 3.859 Å), and is 11.1 Å thick, with its lowest 67% of atoms held. In rev-vdW-DF2's tests of this slab with Cl, CO and an adatom, a finer k-mesh than the energies' moved an energy of adsorption by up to 0.02 eV (1.0%), a wider cell (where the site was the same) by 0.05 eV (2.3%), and more held layers by 0.06 eV (2.9%), where the percentages are of those energies' mean size.", "method": "Plane-wave PAW DFT in our DFT code. rev-vdW-DF2 made the structures and vibrations, from starts that learned potentials proposed, and r²SCAN+rVV10, optB88-vdW and RPBE are single points on those structures. optB88-vdW is close kin to rev-vdW-DF2, so their agreement shows little. RPBE has no dispersion, so it binds large fragments too weakly, to the slab and to each other. A star marks what is adsorbed. Energies are electronic, with no zero-point energy unless they say so. PET-MAD ran with D3 dispersion. The slab is Ir150, with its lowest 100 atoms held, in a cell of 1.61 nm² by 30 Å, with a dipole correction. Its k-mesh is 2×2 shifted for structures and 3×3 shifted for energies, which are extrapolated from a Gaussian smearing of 0.2 eV. Each energy had a search for lower electronic states. rev-vdW-DF2's also tested for a magnet, and the other methods have spin only where it found one. In a bond or a structure the slab's atoms are marked (s) and the layer's (l), and z is from the slab's highest atom under the layer alone. Atoms count as bonded within 1.22 times the sum of their covalent radii plus 0.1 Å, and hollows of different stacking aren't told apart. Wavenumbers are with the slab held still, so by the reduced mass the stretch of a bond to one of its atoms is too low, by up to about half where that atom is much the lighter. The layer is held still too, so the stretch of a heavy atom's bond to one of its light atoms can be several times too low. The layer's copies are spectators, and whatever the equation names is added to them. Every structure has that same count, which stay whole on the slab but are arranged anew, and its energy is taken against the layer alone, as its own search arranged it, which needn't be the lowest way. What is added can squeeze the spectators into the rest of a small cell, which can cost more than on a wide face at this coverage. Only a metal atom that is added, bare or in a complex, may bond to spectators, and not if one of its ligands is their like. Any other bond to one counts as another species, and so as another step. Whether such a layer would form, or last at a process's temperature, isn't tested here.", "the_layer_alone_in_rev-vdW-DF2": {"copies_by_their_bonds": {"C to 1 Ir (×2); O to 1 Ir (×2)": 3}}, "known_errors": ["Against 9 binding energies of H, O and small molecules on Ru, Rh and Ir, derived from measurements, the mean absolute error was 0.33 eV (29% of the mean size) in rev-vdW-DF2, 0.49 (43%) in r²SCAN+rVV10, 0.33 (29%) in optB88-vdW and 0.29 (25%) in RPBE. In rev-vdW-DF2, all of them were too strong. RPBE's error is mostly that of NH₃ and two alkanes, which it binds too weakly or not at all. In rev-vdW-DF2, 7 differences between them of over 0.2 eV (0.61 on average) were 25% off, and 100% had the right sign. So rev-vdW-DF2 missed our pass mark (0.2 eV and 25%, with differences under 50% off and 85% right in sign). Trends between faces are barely tested. No measured case had a halogen, a precursor or a large ligand, or was on Mo or a compound.", "In all 26 whole reactions that were checked against tabulated enthalpies (of metal halides, carbonyls and RuO₄), all four methods put the way from the gaseous precursor to the film too far uphill, by a mean 1.6 to 1.9 eV a molecule (47% to 57% of the mean size). Their spread doesn't show this error, and how it's shared among the steps is unknown.", "That check is of clean faces. Among spectators only two values were checked, water's binding among O on Ru and CO's barrier to burning among O on Rh (with 0.44 of a layer, against the measured 0.5), and the mean absolute error was 0.18 eV (20% of the mean size) in rev-vdW-DF2, 0.33 (37%) in r²SCAN+rVV10, 0.18 (21%) in optB88-vdW and 0.27 (30%) in RPBE. These are too few for a pass.", "A lower arrangement may exist. A fragment that is no step's reactant has seldom had such a start.", "Of 161 random states and tops on covered faces, a search twice as long from another seed found one lower by over 0.1 eV for 29 (18%), by 1.12 eV at most, and only a higher one for 25. It found one for 1 of the 2 that had none.", "In 14 random cases with no spin in the narrower cells, VASP's r²SCAN+rVV10 gave the saddles' heights over their two ends within 0.008 eV of this program's on average (1.0% of their mean size), and 0.04 eV at worst."], "search": "The learned potential PET-MAD relaxed 56 starts, and then 32 changes to the lowest. The starts brought the free molecule down onto the layer or into a hole in it, or took its poses from the clean face, so a lower form may lie behind a barrier. Some were set aside, as it broke up (7 starts). Another learned potential relaxed the lowest again. DFT relaxed 3 of the proposed structures.", "reaction": "AlH3(N(CH3)3)(g) → AlH3(N(CH3)3)*", "its_energy_eV": {"covered": {"rev-vdW-DF2": -4.89, "r²SCAN+rVV10": -5.73, "optB88-vdW": -4.86, "RPBE": -3.08, "range": "2.65 eV, 57% of their mean size (0.87 eV without RPBE)", "signs": "agree"}}, "entrance": {"about": "A rough estimate of what it costs to get through the layer. PET-MAD pressed the molecule through the layer onto the slab and lifted it off in several ways, and DFT relaxed only the highest point of the lowest one or two, with the height of its centre held and springs that keep its bonds from stretching far, which can raise it. A point whose layer then moved by over 0.8 Å is passed over, so the easiest way in may be lower. It lay 5.5 Å from the slab. That is no saddle, it includes any rearranging of the layer, and the factor has no entropy.", "above_the_free_molecule_eV": {"r²SCAN+rVV10": -0.03, "optB88-vdW": 0.05, "RPBE": 0.79, "signs": "too near zero to tell"}, "°C": [200, 300, 400], "log10_Boltzmann_factor": {"rev-vdW-DF2": [-1.3, -1.1, -0.9], "r²SCAN+rVV10": [0.0, 0.0, 0.0], "optB88-vdW": [-0.5, -0.4, -0.3], "RPBE": [-8.4, -7.0, -5.9], "range": [8.4, 7.0, 5.9], "range_without_RPBE": [1.3, 1.1, 0.9]}}, "in_rev-vdW-DF2": {"bonded": "Al to 3 Ir; H to 1 Ir (×3)", "bonds_to_the_slab_Å": {"Al1–Ir(s)": [2.42, 2.42, 2.44], "H15–Ir(s)": [1.64], "H16–Ir(s)": [1.64], "H17–Ir(s)": [1.65]}, "own_bonds_Å": {"Al1–N6": 1.96, "C2–N6": 1.5, "N6–C7": 1.5, "N6–C11": 1.5, "Al1–H15": 1.99, "Al1–H16": 2.01, "Al1–H17": 1.95}, "bader_charge_e": 1.59, "bader_charges_e": {"Al1": 2.25, "C2": 0.26, "N6": -1.19, "C7": 0.26, "C11": 0.26}, "work_function_eV": {"the_layer_alone": 6.14, "with_it": 4.89}, "wavenumbers_cm-1": "57 64 74 167 167 169 229 269 275 285 289 372 405 408 412 420 431 587 630 662 747 795 956 959 1033 1083 1085 1213 1214 1232 1399 1400 1422 1428 1429 1440 1457 1458 1458 1900 1929 1951 2949 2951 2953 3029 3030 3035 3049 3051 3058", "to_the_nearest_spectators_Å": ["H14–F(l) 2.56", "H3–F(l) 2.62", "Al1–O(l) 3.56"], "structure_Å": "Al1 0.00 0.00 1.75; C2 0.35 -1.32 4.23; H3 -0.37 -2.05 3.84; H4 1.35 -1.61 3.91; H5 0.30 -1.30 5.33; N6 0.02 0.04 3.71; C7 -1.34 0.46 4.18; H8 -2.09 -0.26 3.84; H9 -1.34 0.50 5.28; H10 -1.58 1.45 3.78; C11 1.05 1.02 4.18; H12 0.79 2.03 3.82; H13 1.09 1.01 5.28; H14 2.03 0.74 3.78; H15 1.70 -1.02 1.60; H16 -0.05 2.01 1.62; H17 -1.65 -1.04 1.61; Ir(s) -1.45 -0.83 -0.02; Ir(s) 1.45 -0.82 -0.01; Ir(s) -0.03 1.69 0.01; F(l) 4.50 0.88 4.47; F(l) -2.65 -3.33 3.66; O(l) 0.40 -3.53 1.86"}, "notes": ["So that value says nothing of the layer's effect, and isn't given."], "doubts": ["Some of these results are doubtful; see the notes after them."], "notes_on_the_results": {"doubts": ["On PET-MAD 7 of 56 starts of AlH3(N(CH3)3)* broke up, so it may split where it reaches the slab, as most of those starts put it in a ready hole in the layer. Its state is only the lowest that stayed whole."]}, "run_times": ["a search for a fragment's layers with the learned potential PET-MAD (234 atoms): 5,997 s on 16 vCPUs (AMD EPYC).", "anneals by molecular dynamics, and relaxations with a learned potential, and not DFT (192 atoms): 169 s on one shared H100.", "relaxations with a learned potential, and not DFT, 2 runs (192 to 209 atoms): 1 to 3 s each on one shared H100.", "rev-vdW-DF2 relaxation of a slab in our DFT code, 7 runs (192 to 209 atoms): 476 to 895 s each on 16 vCPUs (AMD EPYC).", "a run of our DFT code that needed more memory, 3 runs (192 atoms): 316 to 481 s each on 16 vCPUs (AMD EPYC).", "a run of our DFT code that needed more memory, 2 runs (192 to 209 atoms): 1,212 to 1,328 s each on 32 vCPUs (AMD EPYC).", "rev-vdW-DF2 single point on a slab in our DFT code, with a search for lower electronic states, 2 runs (192 to 209 atoms): 1,584 to 1,617 s each on 60 vCPUs (AMD EPYC, Intel Xeon).", "a search for a fragment's poses with the learned potential PET-MAD (167 atoms): 2,840 s on 16 vCPUs (Intel Xeon).", "a search for a fragment's poses among spectators with the learned potential PET-MAD (209 atoms): 3,872 s on 16 vCPUs (Intel Xeon).", "rev-vdW-DF2 single point on a slab in our DFT code, with a search for lower electronic states, 3 runs (192 to 209 atoms): 866 to 1,316 s each on 32 vCPUs (AMD EPYC).", "r²SCAN+rVV10 single point on a slab in our DFT code, with a search for lower electronic states, 2 runs (192 atoms): 1,039 to 4,239 s each on 16 vCPUs (AMD EPYC, Intel Xeon).", "optB88-vdW single point on a slab in our DFT code, with a search for lower electronic states, 2 runs (192 atoms): 357 to 637 s each on 16 vCPUs (AMD EPYC, Intel Xeon).", "RPBE single point on a slab in our DFT code, with a search for lower electronic states, 2 runs (192 atoms): 284 to 304 s each on 16 vCPUs (AMD EPYC, Intel Xeon).", "rev-vdW-DF2 single point on a slab in our DFT code, with a search for lower electronic states, 2 runs (192 atoms): 203 to 329 s each on 16 vCPUs (AMD EPYC, Intel Xeon).", "rev-vdW-DF2 force constants of an adsorbate by finite differences in our DFT code, 3 runs (209 atoms): 1,858 to 5,164 s each on 16 vCPUs (AMD EPYC, Intel Xeon).", "r²SCAN+rVV10 single point on a slab in our DFT code, with a search for lower electronic states, 2 runs (209 atoms): 425 to 715 s each on 32 vCPUs (AMD EPYC).", "optB88-vdW single point on a slab in our DFT code, with a search for lower electronic states, 2 runs (209 atoms): 150 to 268 s each on 32 vCPUs (AMD EPYC).", "RPBE single point on a slab in our DFT code, with a search for lower electronic states, 2 runs (209 atoms): 122 to 213 s each on 32 vCPUs (AMD EPYC).", "rev-vdW-DF2 relaxation with a molecule's height held in our DFT code, with the learned potential PET-MAD choosing the steps, 2 runs (209 atoms): 858 to 3,212 s each on 16 vCPUs (Intel Xeon)."]}